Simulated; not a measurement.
{"series": "Loss of Ph from MgPhZ as a radical, in the gas", "what_changes": "the ligand Z, which stays", "about": "These values are gathered from the members' own records, and the series may have further members that aren't given here. A pair of members is compared in the methods that have both. The methods disagree on it if two put it in opposite orders, each by more than any stated margin, and it's otherwise too close to tell if one is within that margin. Signs are counted likewise. A percentage is null where the mean size is within the margin. Agreement between methods doesn't show that they're right.", "quantities": [{"quantity": "the reaction's enthalpy at 298 K, in kJ/mol", "methods_and_checks": ["Single points, in Gaussian bases, on PBE0-D3(BJ) structures, with shared vibrational and spin–orbit terms. CCSD(T) is in a triple-zeta basis, with MP2's correction to quadruple zeta. A member may never have been made. The check that follows covers only the members that are marked as within it. On 36 measured main-group bond enthalpies (nearly all to H, halogens or alkyls, and none of them to Ga or In), ωB97M-V is off by a mean of 10 kJ/mol (3.1%), and passes the marks that were set beforehand."], "members": [{"member": "MgCpPh (Z = Cp)", "ωB97M-V": 320.4, "PBE0-D3(BJ)": 292.3, "r²SCAN-D4": 277.9, "ωB97M(2)": 306.5, "CCSD(T)": 311.1}, {"member": "MgPh2 (Z = Ph)", "ωB97M-V": 310.5, "PBE0-D3(BJ)": 283.4, "r²SCAN-D4": 270.3, "ωB97M(2)": 303.6, "CCSD(T)": 306.9}, {"member": "MgPhCl (Z = Cl)", "ωB97M-V": 310.6, "PBE0-D3(BJ)": 284.7, "r²SCAN-D4": 270.7, "ωB97M(2)": 298.4, "CCSD(T)": 304.5}], "agreement": {"margin": 4.0, "all methods": {"on_each_member's_sign": {"agree": 3, "disagree": 0}, "on_each_pair's_order": {"agree": 1, "disagree": 0, "too_close_to_tell": 2}}, "PBE0-D3(BJ) against ωB97M-V": {"on_each_member's_sign": {"agree": 3, "disagree": 0}, "on_each_pair's_order": {"agree": 2, "disagree": 0, "too_close_to_tell": 1}, "mean_difference": -27.0, "mean_absolute_difference_as_percent_of_the_mean_size": 8.6, "mean_absolute_difference_in_changes_between_members_as_percent_of_their_mean_size": 22.2}, "r²SCAN-D4 against ωB97M-V": {"on_each_member's_sign": {"agree": 3, "disagree": 0}, "on_each_pair's_order": {"agree": 2, "disagree": 0, "too_close_to_tell": 1}, "mean_difference": -40.9, "mean_absolute_difference_as_percent_of_the_mean_size": 13.0, "mean_absolute_difference_in_changes_between_members_as_percent_of_their_mean_size": 26.3}, "ωB97M(2) against ωB97M-V": {"on_each_member's_sign": {"agree": 3, "disagree": 0}, "on_each_pair's_order": {"agree": 1, "disagree": 0, "too_close_to_tell": 2}, "mean_difference": -11.0, "mean_absolute_difference_as_percent_of_the_mean_size": 3.5, "mean_absolute_difference_in_changes_between_members_as_percent_of_their_mean_size": 70.7}, "CCSD(T) against ωB97M-V": {"on_each_member's_sign": {"agree": 3, "disagree": 0}, "on_each_pair's_order": {"agree": 2, "disagree": 0, "too_close_to_tell": 1}, "mean_difference": -6.33, "mean_absolute_difference_as_percent_of_the_mean_size": 2.0, "mean_absolute_difference_in_changes_between_members_as_percent_of_their_mean_size": 57.6}}}, {"quantity": "the length of the bond that breaks, in Å", "methods_and_checks": ["Relaxed in PBE0-D3(BJ), in the DFT code. On 33 measured gas-phase bond lengths, PBE0-D3(BJ) is off by a mean of 0.009 Å (0.5%), and passes the marks that were set beforehand."], "members": [{"member": "MgCpPh (Z = Cp)", "PBE0-D3(BJ)": 2.076}, {"member": "MgPh2 (Z = Ph)", "PBE0-D3(BJ)": 2.079}, {"member": "MgPhCl (Z = Cl)", "PBE0-D3(BJ)": 2.062}]}]}